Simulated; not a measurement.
{"formula": "Bi2O3(SeO4)", "space_group": "P1", "property": "relaxed structure and formation energy", "method": {"name": "r²SCAN", "program": "dft", "known_error": "On oxides and halides in our tests, it missed measured formation enthalpies by 0.07 eV per atom and volumes by 1% on average. Its competing phases and elements may have used any of our builds. Put on one zero, their energies agreed within 0.13 meV per atom in nine of ten, but about one magnetic run in fifty ended in another state."}, "notes": ["DFT took every step of the relaxation. No distortion of lower symmetry was looked for, except any that an order of spins or orbitals brings, so the crystal may be unstable against one.", "The values with spin–orbit coupling rest on a further run, with no atom moved and the spins started along c. All the others leave it out. In our tests on four compounds of Pb, formation energies lay 0.12 eV per atom below measured enthalpies on average without the coupling, and 0.03 below with it.", "The hull is built from a list of measured and predicted phases of these elements, in the same method. Most of those were relaxed by a learned potential and then loosely by DFT, which in a few left the potential's cell as it was.", "Without spin–orbit coupling, which lowers free atoms of Tl, Pb, Bi and Po, the cohesive energy is too high.", "A label such as Bi1 counts that element's sites, in the structure's order.", "The formation energy is relative to rhombohedral Bi, trigonal Se and O₂ molecules.", "Where the moments lie on non-metals, the gap in r²SCAN can be far narrower than a hybrid functional's.", "r²SCAN can choose the wrong magnetic order, or give one to a crystal that really has none."], "caution": "Some of these results are doubtful; see the notes after them.", "structure": {"cell": {"a": 5.902, "b": 8.002, "c": 12.654, "alpha": 89.99, "beta": 90, "gamma": 77.17}, "sites": [["Bi", "1a", 0, 0, 0], ["Bi", "1a", 0.0547, 0.2858, 0.2572], ["Bi", "1a", 0.1538, 0.6873, 0.7573], ["Bi", "1a", 0.2127, 0.9711, 0.4995], ["Bi", "1a", 0.5076, 0.9957, 0.735], ["Bi", "1a", 0.5641, 0.3025, 0.4725], ["Bi", "1a", 0.6445, 0.6706, 0.9725], ["Bi", "1a", 0.7015, 0.9767, 0.2348], ["Se", "1a", 0.3519, 0.3005, 0.9511], ["Se", "1a", 0.4114, 0.6257, 0.2307], ["Se", "1a", 0.7993, 0.3457, 0.7308], ["Se", "1a", 0.8584, 0.6722, 0.4507], ["O", "1a", 0.0338, 0.3225, 0.6574], ["O", "1a", 0.0804, 0.6677, 0.5286], ["O", "1a", 0.1312, 0.3017, 0.0293], ["O", "1a", 0.178, 0.6491, 0.1562], ["O", "1a", 0.2267, 0.9078, 0.6715], ["O", "1a", 0.2951, 0.1791, 0.8478], ["O", "1a", 0.3074, 0.1627, 0.3751], ["O", "1a", 0.3079, 0.8096, 0.0436], ["O", "1a", 0.35, 0.4949, 0.9076], ["O", "1a", 0.3598, 0.51, 0.3308], ["O", "1a", 0.418, 0.1702, 0.2008], ["O", "1a", 0.4195, 0.8202, 0.8491], ["O", "1a", 0.4439, 0.8166, 0.2801], ["O", "1a", 0.4594, 0.1013, 0.5802], ["O", "1a", 0.5615, 0.4323, 0.666], ["O", "1a", 0.6027, 0.2213, 0.0044], ["O", "1a", 0.6091, 0.752, 0.5052], ["O", "1a", 0.6496, 0.5386, 0.1664], ["O", "1a", 0.7533, 0.8698, 0.0804], ["O", "1a", 0.7676, 0.1535, 0.7789], ["O", "1a", 0.7882, 0.1529, 0.3489], ["O", "1a", 0.7898, 0.8003, 0.7007], ["O", "1a", 0.8475, 0.4609, 0.8318], ["O", "1a", 0.8553, 0.4798, 0.4055], ["O", "1a", 0.9009, 0.8105, 0.8749], ["O", "1a", 0.9082, 0.1681, 0.5385], ["O", "1a", 0.9155, 0.795, 0.3481], ["O", "1a", 0.9811, 0.0658, 0.1714]], "relaxed_in": "r²SCAN", "before_relaxation": {"source": "a calculated one from the Materials Project", "space_group": "P2_1/c", "cell": {"a": 8.302, "b": 13.082, "c": 6.014, "beta": 110.15}, "sites": [["Bi", "4e", 0.0446, 0.134, 0.0998], ["Bi", "4e", 0.2859, 0.6226, 0.9914], ["Se", "4e", 0.3718, 0.1392, 0.7904], ["O", "4e", 0.097, 0.7304, 0.7288], ["O", "4e", 0.1144, 0.5976, 0.1856], ["O", "4e", 0.1222, 0.5351, 0.6919], ["O", "4e", 0.2248, 0.212, 0.5897], ["O", "4e", 0.2907, 0.0824, 0.977], ["O", "4e", 0.4234, 0.0494, 0.6242], ["O", "4e", 0.4473, 0.702, 0.5634]]}}, "values": {"formation_energy_eV_per_atom": -0.792, "energy_above_hull_meV_per_atom": 201, "cohesive_energy_eV_per_atom": 3.49, "band_gap_eV": 0.9, "gap_is_direct": false, "least_direct_gap_eV": 0.98, "density_g_per_cm3": 6.94, "volume_Å3_per_atom": 14.57, "magnetic_order": "ferrimagnetic", "kind_of_order_is_decided_in_this_method": false, "net_moment_μB_per_formula_unit": 0.5, "formation_energy_with_spin_orbit_eV_per_atom": -0.693, "band_gap_with_spin_orbit_eV": 0.87, "dimensions_of_bonding": 3, "is_polar": true, "nearest_neighbours_Å": {"Se–O": 1.62, "Bi–O": 2.06}, "neighbours": {"Bi1 and Bi4": "6 O at 2.17 to 2.73 Å [more O from 3.13 Å]", "Bi2 and Bi3": "8 O (5 at 2.18 to 2.56 and 3 at 2.93 to 3.02 Å) [1 more O at 3.40 Å]", "Bi5 and Bi8": "6 O at 2.06 to 2.27 Å [more O from 3.03 Å]", "Bi6 and Bi7": "7 O at 2.22 to 2.67 Å", "Se1, Se2, Se3 and Se4": "4 O at 1.62 to 1.71 Å [SeO₄ tetrahedron, angles 102 to 114°]", "O1 and O4": "1 Se at 1.64 to 1.65 Å", "O2 and O3": "1 Se at 1.63 Å and 2 Bi at 2.72 to 2.94 Å", "O5 and O28": "3 Bi at 2.10 to 2.23 Å", "O6, O13, O20 and O27": "1 Se at 1.70 to 1.71 Å and 1 Bi at 2.22 to 2.27 Å (Se–O–Bi 130 to 136°)", "O7 and O25": "3 Bi at 2.18 to 2.41 Å", "O8, O11, O22 and O26": "2 Bi at 2.06 to 2.25 Å (139 to 142° apart)", "O9 and O24": "1 Se at 1.65 Å and 2 Bi at 2.55 to 2.60 Å", "O10, O15, O18 and O23": "1 Se at 1.64 Å and 2 Bi (1 at 2.56 to 2.67 and 1 at 2.96 to 3.02 Å)", "O12 and O21": "3 Bi at 2.16 to 2.39 Å", "O14 and O19": "3 Bi at 2.13 to 2.30 Å", "O16 and O17": "1 Se at 1.62 Å and 1 Bi at 2.59 to 2.61 Å (Se–O–Bi 149 to 150°)"}, "shortest_distances_of_other_pairs_Å": {"Bi–Bi": 3.48}, "lowest_mixture_of_other_formulas": [{"formula": "Bi14O16(SeO4)5", "space_group": "C2", "share_of_atoms": 0.611, "formation_energy_eV_per_atom": -1.154, "structure_is_by_analogy": true}, {"formula": "Bi2O(SeO4)2", "space_group": "P-1", "share_of_atoms": 0.289, "formation_energy_eV_per_atom": -0.986, "structure_is_by_analogy": true}, {"formula": "O2", "space_group": "C2/m", "share_of_atoms": 0.1, "formation_energy_eV_per_atom": -0.028, "structure_is_from": "the Materials Project"}], "energy_above_that_mixture_meV_per_atom": 201, "lower_form_from_a_second_start": {"space_group": "P2_1/c", "cell": {"a": 8.313, "b": 12.987, "c": 5.797, "beta": 106.62}, "sites": [["Bi", "4e", 0.0658, 0.1251, 0.4532], ["Bi", "4e", 0.306, 0.6274, 0.8002], ["Se", "4e", 0.36, 0.1342, 0.0642], ["O", "4e", 0.1089, 0.5429, 0.887], ["O", "4e", 0.1325, 0.7367, 0.9256], ["O", "4e", 0.1379, 0.6512, 0.4306], ["O", "4e", 0.2237, 0.2104, 0.1365], ["O", "4e", 0.269, 0.068, 0.8189], ["O", "4e", 0.4213, 0.0509, 0.2896], ["O", "4e", 0.4759, 0.6968, 0.4665]]}}, "notes_on_the_results": {"notes": ["A second start reached a lower form with another magnetic state, so the kind of order isn't decided.", "The crystal's structure is within 0.1 Å of space group P2_1.", "The crystal's relaxation began in space group P2_1/c with 40 atoms in the primitive cell, and didn't keep that symmetry.", "Through its 6 to 8 O, each Bi shares edges with 2 to 4 Bi, and corners with 2 to 4 Bi and 2 to 4 Se. Through their 4 O, Se1 and Se4 each share corners with 6 Bi. Through their 4 O, Se2 and Se3 each share corners with 5 Bi.", "Started from a learned potential's guess instead, DFT relaxes the crystal into another form, with space group P2_1/c and 14.99 Å³ per atom, which is 108 meV per atom lower. That form has no moments.", "Neighbours in that form: Bi1 has 7 O at 2.21 to 2.77 Å [1 more O at 2.95 Å]. Bi2 has 8 O at 2.15 to 2.95 Å [1 more O at 3.38 Å]. Se has 4 O (1 at 1.64, 2 at 1.65 and 1 at 1.66 Å) [SeO₄ tetrahedron, angles 106 to 113°]. O1 has 3 Bi (1 at 2.15, 1 at 2.21 and 1 at 2.26 Å). O2 and O3 have 1 O at 1.46 Å and 2 Bi at 2.22 to 2.44 Å. O4 and O7 have 1 Se at 1.64 to 1.65 Å and 2 Bi at 2.57 to 2.85 Å. O5 has 1 Se at 1.65 Å and 1 Bi at 2.42 Å (Se–O–Bi 129°). O6 has 1 Se at 1.66 Å and 2 Bi at 2.51 and 2.95 Å. The shortest Bi–Bi distance is 3.52 Å.", "In that form the strongest bonds, judged by their lengths, form layers, and the shortest contact between those is Bi–O at 2.71 Å. The longer bonds between the layers would make it count as three-dimensional if all were about 0.1 Å shorter, so calling it layered says little about how firmly the layers hold.", "The other values and the later notes are of the crystal, and not of that form.", "Another structure of this formula, one from the Materials Project in space group P2_1/c, lies 117 meV per atom below the crystal. That structure has a formation energy of −0.909 eV per atom and 14.9 Å³ per atom, and is listed with 40 atoms in its primitive cell. On its own mesh of k-points, that structure's gap is 3.0 eV in r²SCAN.", "The magnetic order is undecided, since a start with parallel spins from this structure ends lower.", "Against the structure on which the magnetic orders were first compared, the lowest one's relaxation shifts atoms by up to 0.54 Å.", "Relaxed from the crystal's structure, a start with parallel spins ends as low or lower, so the magnetic order is in doubt.", "The band gap is indirect, from Γ to the zone-boundary point k = (0.5, 0, −0.5). Both edges of the gap belong to the minority spin. The least direct gap within one spin lies at the zone-boundary point k = (0, 0, 0.5). Here k is in the reciprocal axes of the conventional cell."]}, "run_times": {"relaxation_and_ground_state": ["The learned potential PET-MAD, first guess at the structure, which DFT may not use (40 atoms): 24 s on 4 vCPUs (Intel Xeon).", "r²SCAN single point, 70 runs: from 34 s (40 atoms, 40 k-points, light settings) to 13 min (40 atoms, 40 k-points, spin-polarised, light settings) on 4 vCPUs, summing to 3.3 h.", "r²SCAN single point, 5 runs (spin-polarised): from 23 s (80 atoms, 20 k-points, light settings) to 1.9 min (40 atoms, 80 k-points) on 16 vCPUs, summing to 5.8 min.", "r²SCAN single point (80 atoms, 20 k-points, spin-polarised, light settings): 4 s on one H100 GPU.", "r²SCAN relaxation, 2 runs (40 atoms): 3.2 min (24 k-points, spin-polarised, 14 steps) and 12 min (20 k-points, 13 steps) on 4 vCPUs (AMD EPYC).", "r²SCAN relaxation, 15 runs: from 23 s (40 atoms, 40 k-points, spin-polarised, 2 steps) to 32 min (40 atoms, 90 k-points, spin-polarised, 27 steps) on 16 vCPUs, summing to 1.8 h.", "r²SCAN relaxation, 2 runs (40 atoms, 90 k-points, spin-polarised, 10 steps): 9 to 15 s each on one H100 GPU.", "r²SCAN single point, 2 runs (40 atoms, 40 k-points, spin-polarised, light settings): 5.0 to 11 min each on 4 vCPUs (Intel Xeon).", "r²SCAN single point (80 atoms, 20 k-points, spin-polarised, light settings): 91 s on 16 vCPUs (AMD EPYC).", "r²SCAN single point, 2 runs (40 atoms, spin-polarised): 39 s (24 k-points) and 73 s (90 k-points) on 16 vCPUs (AMD EPYC).", "r²SCAN relaxation (40 atoms, 40 k-points, spin-polarised, 13 steps): 5.5 min on 16 vCPUs (AMD EPYC).", "r²SCAN single point with band energies, 2 runs (40 atoms, spin-polarised): 37 s (24 k-points, bands at 17 k-points) and 4.2 min (80 k-points, bands at 140 k-points) on 16 vCPUs (AMD EPYC).", "r²SCAN single point with band energies (40 atoms, 80 k-points, bands at 36 k-points, spin-polarised): 8 s on one H100 GPU.", "r²SCAN+SOC single point with band energies (40 atoms, 24 k-points, bands at 17 k-points): 4.5 min on 16 vCPUs (Intel Xeon).", "Together these used 51 vCPU-hours and 35 s of an H100."]}}